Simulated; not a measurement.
{"formula": "K3LiCe2S6", "space_group": "C2/m", "property": "refractive index and optical absorption", "method": {"name": "r²SCAN+rVV10 by independent particles, moved to HSE06's gap, without excitons, local fields, phonons or spin–orbit coupling", "program": "dft", "known_error": "In our tests on 54 crystals with direct gaps over 1.2 eV, it missed the refractive index measured below the gap by 3% on average, while Abbe numbers were about a quarter too high, and absorption near the edge was often only half the measured."}, "notes": ["r²SCAN+rVV10 misplaces the f levels of Ce, so the transitions from or to them are unreliable.", "The onsets share the error of HSE06's gap. In our three tests on gaps that end in an empty f level, HSE06 without spin–orbit coupling lay 0 to 1.1 eV above the measured optical gap.", "Coordinates of k are in the reciprocal axes of the conventional cell.", "The remaining notes are on the crystal's structure and ground state.", "r²SCAN leaves the 4f electron of trivalent Ce at the Fermi level, which can make an insulator a metal. A partly filled 4f shell has several states in r²SCAN, and a calculation can end in one that is up to 0.1 eV per atom above the lowest.", "The gap in r²SCAN+rVV10 is typically 20 to 30% too narrow, by our tests."], "caution": "Some of these results are doubtful; see the notes after them.", "values": {"refractive_index_at_long_wavelengths": 2.27, "electronic_permittivity": 5.15, "refractive_index_at_589_nm": 2.52, "refractive_index_at_589_nm_by_polarisation": {"perpendicular to the ab plane": 2.29, "along b": 2.62, "along a": 2.63}, "birefringence_at_long_wavelengths": 0.195, "birefringence_at_589_nm": 0.338, "abbe_number": null, "onset_of_direct_absorption_at_1_per_μm_eV": 2.62, "onset_above_band_gap_eV": 0.13, "onset_of_direct_absorption_at_10_per_μm_eV": 2.7, "direct_absorption_at_589_nm_per_μm": 0, "efficiency_of_an_ideal_solar_cell_0.5_μm_thick_by_direct_absorption_percent": 10.0}, "structure": {"cell": {"a": 7.047, "b": 12.214, "c": 7.568, "beta": 107.9}, "sites": [["K", "2a", 0, 0, 0], ["K", "4g", 0, 0.3404, 0], ["Li", "2d", 0, 0.5, 0.5], ["Ce", "4h", 0, 0.1672, 0.5], ["S", "4i", 0.2226, 0, 0.7006], ["S", "8j", 0.2414, 0.3266, 0.7047]], "relaxed_in": "r²SCAN+rVV10", "starting_structure": "a calculated one from the Alexandria database"}, "ground_state": {"method": "r²SCAN+rVV10", "program": "dft", "energy_above_hull_meV_per_atom": 15, "magnetic_order": "none"}, "notes_on_the_results": {"notes": ["Every transition is moved up by 0.99 eV, which makes the least direct gap 2.56 eV, as in HSE06. The band gap in HSE06 is 2.49 eV, and without phonons nothing is absorbed between the two.", "The transition across r²SCAN+rVV10's least direct gap, at a point near k = (0.39, 0.39, −0.12), is forbidden or nearly so: its Kane energy 2|p|²/m is under 0.01 eV. The first transition at that point whose mean Kane energy is 1 eV or more lies 2.89 eV higher.", "The polarisations' onsets lie close together: their spread, from where one reaches 1 per μm to where all do, is 0.06 eV.", "Up to 10 eV, the mean ε₂, smoothed by 0.1 eV, has peaks of 5.1 at 2.9 eV, 3.9 at 4.7 eV, 3.8 at 5.5 eV and 6.4 at 9.0 eV.", "The mean index rises by 0.4325 from 656 to 486 nm, for an Abbe number of 3.5, which doesn't count, since the crystal absorbs at or near those wavelengths.", "Sunlight (AM1.5G) offers 6.3 mA/cm² above the band gap of 2.49 eV, of which a film 500 nm thick on a mirror, with no reflection at its front, absorbs 5.0 by direct transitions. With only the radiative loss of a perfect absorber with that gap, a film's efficiency would be 10.0%.", "Spin–orbit coupling, which is left out, narrows the band gap by 0.08 eV, and may move the onsets by as much.", "The remaining notes are on the crystal's structure and ground state.", "Its Ce comes out tetravalent, with no moment, which is doubtful in a compound without N, O, F or Cl: in our tests Ce was trivalent in all 30 such compounds that had a gap and a measured structure, though most of their formulas ask for that. So the real crystal, if it exists, may have moments on Ce, and then a narrower gap or none, whatever the method's usual error."]}, "run_times": {"this_property": ["HSE06 single point with band energies (12 atoms, 36 k-points, bands at 6 k-points): 2.0 min on 16 vCPUs (Intel Xeon).", "r²SCAN+rVV10 single point with independent-particle optics (12 atoms, 4×4×4 k-mesh, 126 bands, k·p interpolation between the k-points): 1.9 min on 4 vCPUs (Intel Xeon).", "r²SCAN+rVV10 single point with independent-particle optics (12 atoms, 4×4×4 k-mesh, 1 k-point for the optics, 46 empty bands): 60 s on 4 vCPUs (Intel Xeon).", "Together these used 44 vCPU-minutes."]}}